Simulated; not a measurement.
{"material": "ZrO2 with Si on 6.25% of the cation sites, as a (111) film at 0% biaxial strain", "wanted": "its permittivity, stiffness and piezoelectric constants", "series": ["Fluorite oxides with 2 Si on cation sites, in a cell of 32 formula units, as a (111) film at 0% strain: the host changes", "ZrO2 with 2 X on cation sites, in a cell of 32 formula units, as a (111) film at 0% strain: the element X changes", "ZrO2 with n Si on cation sites, in a cell of 32 formula units, as a (111) film at 0% strain: the number n changes", "ZrO2 with 2 Si on cation sites, in a cell of 32 formula units, as a (111) film: the strain changes"], "method": "Plane-wave PAW DFT in our DFT code, at 0 K, in a neutral periodic cell of 32 formula units, Zr30Si2O64, with a smooth cutoff centred at 570 eV (510 in HSE06). Structures were searched with the learned potential PET-MAD, and relaxed on the forces of r²SCAN+rVV10. The cations are in one fixed quasi-random arrangement. The search for the tetragonal phase leans against forms in which Hf and Zr lose their eighth bond, so such a form can lie lower. The film is a bulk cell with no surfaces, whose plane is held at this strain from the same composition's stress-free polar phase (positive is tensile). It can stretch and shear out of that plane. The other phases are clamped to that plane, each in the lowest of the orientations that fit it best. One that wasn't found may last in an orientation that fits less well. Values in r²SCAN, PBEsol and LDA are each relaxed again in that functional, on its own lattice. Gaps are between the last filled and the first empty level on four k-points that include Γ, after a search for lower electronic states, and HSE06's are on the r²SCAN+rVV10 structures. Optical permittivities and Born charges are by perturbation theory, on k-points that our DFT code refines. The ions' harmonic response, the stiffness and the Berry phases are by finite differences on the k-point (¼, ¼, ¼).", "definitions": "Permittivities are relative and at fixed strain, stiffnesses are at fixed field, and piezoelectric constants are the proper ones. All are those of one domain, with no part from moving walls, hopping defects or a change of phase. Axes 1, 2 and 3 are x, y and z, which lie along or near each cell's a, b and c. In the polar phase a is the long axis, and c points along the polarisation as counted from the fluorite structure. The tetragonal phase has a cell like the fluorite's, and its fourfold axis is that of its largest shift, which is usually a. d33f is along the normal of the film, with the plane across it clamped. A mean is a third of the trace. Stiffnesses are the slopes of the stress in the strained state, and C13 is that of σ3. The effective polar frequency is that at which one vibration with all the Born charges' strength would give the ions' part of the permittivity. The shifts are means along axis 3, for a field or a strain along it, and linearity is tested only there. Coordinations are Hoppe's effective ones.", "known_errors": ["Mean errors of r²SCAN+rVV10 against measurements at room temperature, with marks that were set beforehand: monoclinic and polar fluorites' static permittivity, 17% on 4 values (mark 25%); bulk yttria-stabilised zirconia's static permittivity, 21% on 4 values (mark 20%) and 44% on 1 change with doping, which misses; doped tetragonal and cubic films' static permittivity, 41% on 6 values (mark 25%), which misses; yttria-stabilised zirconia's optical permittivity, 9% on 1 value (mark 10%).", "For HfO2 and its alloys alone, the sizes were off by these amounts: static permittivity −31 to +145% (8 values).", "For ZrO2 and its alloys alone, the sizes were off by these amounts: static permittivity −11 to +27% (6 values); optical permittivity +9% (1 value).", "Laboratories differ by up to about half on these permittivities. Stiffnesses, piezoelectric constants, strained films and uncompensated vacancies weren't checked against measurements.", "Against denser k-meshes, in one or two doped cells, the semilocal permittivities, stiffnesses and e33 moved by 0.2% at most, and the shears' e by under 2%, but the one k-point splits tetragonal HfO2's two equal principal values by up to 6%.", "In 16 polar cells VASP, along our DFT code's patterns of shifts, differed on average by 2.9% in the ions' part of ε33, 3.7% in e33 and 0.6% in C33.", "In 3 doped hafnias, the standard deviation between two or three quasi-random arrangements was 0 to 2% in the monoclinic phase's mean static permittivity, 1 to 5% in the polar one's, 18 to 39% in the tetragonal one's and 7 to 43% in e33.", "In 5 doped zirconias, the standard deviation between two or three quasi-random arrangements was 0 to 1% in the monoclinic phase's mean static permittivity, 1 to 10% in the polar one's, 2 to 7% in the tetragonal one's and 3 to 32% in e33."], "doubts": ["Some of these results are doubtful; see the notes after them."], "phases": {"polar orthorhombic (Pca2₁)": {"mean_static_permittivity": {"r²SCAN+rVV10": 26.6, "r²SCAN": 27.6, "PBEsol": 27.5, "LDA": 26.1}, "static_permittivity_normal_to_the_film": {"r²SCAN+rVV10": 27.0, "r²SCAN": 27.7, "PBEsol": 28.2, "LDA": 27.0}, "static_permittivity_11_22_33": {"r²SCAN+rVV10": [19.6, 28.9, 31.3], "r²SCAN": [20.2, 30.9, 31.9], "PBEsol": [20.7, 30.3, 31.7], "LDA": [19.6, 28.1, 30.6]}, "mean_optical_permittivity": {"r²SCAN+rVV10": 4.92, "r²SCAN": 4.9, "PBEsol": 5.37, "LDA": 5.36}, "e33_C_per_m2": {"r²SCAN+rVV10": -1.6, "r²SCAN": -1.5, "PBEsol": -1.55, "LDA": -1.68}, "e31_C_per_m2": {"r²SCAN+rVV10": -1.52, "r²SCAN": -1.79, "PBEsol": -1.52, "LDA": -1.09}, "e32_C_per_m2": {"r²SCAN+rVV10": -1.61, "r²SCAN": -1.54, "PBEsol": -1.61, "LDA": -1.62}, "e15_C_per_m2": {"r²SCAN+rVV10": -0.26, "r²SCAN": -0.33, "PBEsol": -0.28, "LDA": -0.15}, "e24_C_per_m2": {"r²SCAN+rVV10": 0.88, "r²SCAN": 0.88, "PBEsol": 0.9, "LDA": 1.01}, "d33f_pm_per_V": {"r²SCAN+rVV10": -3.13, "r²SCAN": -4.06, "PBEsol": -2.97, "LDA": -2.13}, "C11_C22_C33_GPa": {"r²SCAN+rVV10": [313, 373, 381], "r²SCAN": [286, 364, 375], "PBEsol": [304, 356, 365], "LDA": [341, 374, 381]}, "C23_C13_C12_GPa": {"r²SCAN+rVV10": [133, 104, 122], "r²SCAN": [128, 90, 109], "PBEsol": [127, 103, 119], "LDA": [135, 123, 136]}, "C44_C55_C66_GPa": {"r²SCAN+rVV10": [77, 37, 87], "r²SCAN": [75, 21, 79], "PBEsol": [72, 36, 86], "LDA": [74, 46, 95]}, "gap_eV": {"r²SCAN+rVV10": 4.28, "r²SCAN": 4.32, "PBEsol": 3.77, "LDA": 3.76, "HSE06": 5.42}, "lattice_constants_A": {"r²SCAN+rVV10": [5.29, 5.052, 5.056], "r²SCAN": [5.31, 5.064, 5.07], "PBEsol": [5.277, 5.04, 5.043], "LDA": [5.225, 5.004, 5.004]}, "what_explains_them_in_r²SCAN+rVV10": {"angles_deg": [90.0, 90.2, 90.1], "volume_per_cation_site_A3": 33.78, "density_g_per_cm3": 5.863, "by_element": {"Si": {"coordination": 4.8, "bond_A": 1.734, "bader_charge_e": 3.3, "mean_born_charge_e": 4.16, "shift_against_O_pm_per_MV_per_cm": 0.5, "shift_against_O_pm_per_percent_of_strain": 0.45}, "Zr": {"coordination": 6.4, "bond_A": 2.131, "bader_charge_e": 2.69, "mean_born_charge_e": 5.34, "shift_against_O_pm_per_MV_per_cm": 1.16, "shift_against_O_pm_per_percent_of_strain": -1.21}, "O": {"coordination": 3.0, "bond_A": 2.083, "bader_charge_e": -1.36, "mean_born_charge_e": -2.63}}, "mean_stress_in_the_plane_GPa": -0.9, "anions'_mean_polar_shift_A": 0.218, "effective_polar_frequency_per_cm": 293, "ions'_part_of_the_permittivity_33": {"linear": 26.3, "between fields of ±1 MV/cm": 26.5}, "with_the_ions_clamped": {"e33_C_per_m2": 0.54, "C33_GPa": 448}, "ions'_part_of_e33_C_per_m2": {"linear": -2.14, "between strains of ±0.5%": -2.14}}}, "tetragonal (P4₂/nmc)": {"orientation": "It has its fourfold axis at about 55° to the film's normal.", "mean_static_permittivity": {"r²SCAN+rVV10": 47.2, "r²SCAN": 62.6, "PBEsol": 53.3, "LDA": 34.7}, "static_permittivity_normal_to_the_film": {"r²SCAN+rVV10": 40.2, "r²SCAN": 47.6, "PBEsol": 37.8, "LDA": 32.0}, "static_permittivity's_principal_values": {"r²SCAN+rVV10": [19.6, 47.2, 74.9], "r²SCAN": [19.6, 48.7, 119.6], "PBEsol": [20.8, 45.4, 93.8], "LDA": [24.0, 38.1, 42.2]}, "mean_optical_permittivity": {"r²SCAN+rVV10": 4.96, "r²SCAN": 4.94, "PBEsol": 5.42, "LDA": 5.44}, "gap_eV": {"r²SCAN+rVV10": 4.6, "r²SCAN": 4.6, "PBEsol": 4.07, "LDA": 4.08, "HSE06": 5.77}, "lattice_constants_A": {"r²SCAN+rVV10": [5.245, 5.07, 5.065], "r²SCAN": [5.268, 5.084, 5.075], "PBEsol": [5.226, 5.061, 5.054], "LDA": [5.122, 5.013, 5.035]}, "share_of_Hf_and_Zr_with_eight_bonds_of_those_that_vacancies_allow": {"r²SCAN+rVV10": 0.87, "r²SCAN": 0.8, "PBEsol": 0.8, "LDA": 1.0}, "what_explains_them_in_r²SCAN+rVV10": {"angles_deg": [89.7, 90.6, 90.5], "volume_per_cation_site_A3": 33.67, "density_g_per_cm3": 5.883, "by_element": {"Si": {"coordination": 4.0, "bond_A": 1.678, "bader_charge_e": 3.3, "mean_born_charge_e": 3.87, "shift_against_O_pm_per_MV_per_cm": 0.16}, "Zr": {"coordination": 6.3, "bond_A": 2.136, "bader_charge_e": 2.7, "mean_born_charge_e": 5.39, "shift_against_O_pm_per_MV_per_cm": 1.94}, "O": {"coordination": 2.9, "bond_A": 2.077, "bader_charge_e": -1.37, "mean_born_charge_e": -2.65}}, "mean_stress_in_the_plane_GPa": 1.6, "anions'_mean_tetragonal_shift_along_a_b_c_A": [0.32, 0.0, 0.09], "effective_polar_frequency_per_cm": 210, "ions'_part_of_the_permittivity_33": {"linear": 44.2, "between fields of ±1 MV/cm": 44.1}}}, "monoclinic (P2₁/c)": {"orientation": "It has its long axis (when stress-free) at about 55° to the film's normal, its twofold axis at about 55° to the film's normal and the normal within its acute angle.", "mean_static_permittivity": {"r²SCAN+rVV10": 26.5, "r²SCAN": 26.2, "PBEsol": 29.1}, "static_permittivity_normal_to_the_film": {"r²SCAN+rVV10": 22.2, "r²SCAN": 22.1, "PBEsol": 24.1}, "static_permittivity's_principal_values": {"r²SCAN+rVV10": [17.6, 24.7, 37.3], "r²SCAN": [17.9, 25.0, 35.7], "PBEsol": [18.6, 27.3, 41.4]}, "mean_optical_permittivity": {"r²SCAN+rVV10": 4.76, "r²SCAN": 4.73, "PBEsol": 5.21}, "gap_eV": {"r²SCAN+rVV10": 4.61, "r²SCAN": 4.58, "PBEsol": 4.0, "HSE06": 5.73}, "lattice_constants_A": {"r²SCAN+rVV10": [5.056, 5.22, 5.42], "r²SCAN": [5.068, 5.238, 5.445], "PBEsol": [5.051, 5.174, 5.4]}, "no_value": {"LDA": "It relaxed to a structure nearer to the tetragonal phase. It ended 0.33 Å rms from the pure tetragonal phase, with 4 atoms over 0.7 Å from its sites, and 11% of the way to the antipolar phase."}, "what_explains_them_in_r²SCAN+rVV10": {"angles_deg": [84.4, 88.8, 90.9], "volume_per_cation_site_A3": 35.58, "density_g_per_cm3": 5.567, "by_element": {"Si": {"coordination": 4.0, "bond_A": 1.666, "bader_charge_e": 3.29, "mean_born_charge_e": 3.91, "shift_against_O_pm_per_MV_per_cm": 0.31}, "Zr": {"coordination": 6.1, "bond_A": 2.126, "bader_charge_e": 2.69, "mean_born_charge_e": 5.35, "shift_against_O_pm_per_MV_per_cm": 0.59}, "O": {"coordination": 2.9, "bond_A": 2.072, "bader_charge_e": -1.36, "mean_born_charge_e": -2.63}}, "mean_stress_in_the_plane_GPa": 3.6, "effective_polar_frequency_per_cm": 288, "ions'_part_of_the_permittivity_33": {"linear": 14.1, "between fields of ±1 MV/cm": 14.1}}}}, "r²SCAN+rVV10_structure_of_the_polar_phase": {"cell_A": [[10.581, 0.006, -0.008], [-0.031, 10.103, -0.008], [-0.031, 0.006, 10.113]], "fractional_positions": {"Si": "0.9486 0.0432 0.0244; 0.7842 0.5050 0.7371", "Zr": "0.9886 0.9870 0.4935; 0.0161 0.7637 0.7557; 0.0177 0.7609 0.2356; 0.9780 0.4916 0.9887; 0.9926 0.4957 0.5045; 0.0107 0.2331 0.7366; 0.0146 0.2602 0.2550; 0.7640 0.9856 0.7559; 0.7605 0.9996 0.2510; 0.7336 0.7396 0.9830; 0.7401 0.7566 0.4972; 0.7723 0.4932 0.2585; 0.7232 0.2727 0.9999; 0.7426 0.2679 0.5207; 0.4975 0.9922 0.9984; 0.4890 0.9907 0.5026; 0.5132 0.7450 0.7463; 0.5204 0.7549 0.2470; 0.4740 0.4882 0.0054; 0.4866 0.4966 0.5017; 0.5097 0.2512 0.7513; 0.5200 0.2605 0.2615; 0.2656 0.9820 0.7572; 0.2716 0.9918 0.2464; 0.2380 0.7550 0.9959; 0.2355 0.7583 0.4966; 0.2577 0.4898 0.7461; 0.2626 0.4878 0.2508; 0.2274 0.2482 0.9972; 0.2440 0.2520 0.4985", "O": "0.8554 0.8414 0.8616; 0.8882 0.8606 0.6161; 0.8621 0.8583 0.3615; 0.9243 0.9039 0.1069; 0.9208 0.5894 0.8112; 0.8139 0.5913 0.5869; 0.9317 0.5994 0.3363; 0.8267 0.6076 0.0912; 0.8159 0.3950 0.8715; 0.8931 0.3753 0.6406; 0.8699 0.3570 0.3828; 0.8859 0.3616 0.1223; 0.9308 0.0849 0.8662; 0.8450 0.1167 0.6155; 0.9279 0.0981 0.3336; 0.8196 0.1132 0.0851; 0.6117 0.8753 0.8684; 0.6427 0.8948 0.6202; 0.6148 0.8941 0.3700; 0.6591 0.8817 0.1172; 0.6835 0.6219 0.8118; 0.5681 0.6645 0.5650; 0.6823 0.6547 0.3256; 0.5667 0.6538 0.0667; 0.5757 0.3598 0.8991; 0.6592 0.4033 0.6572; 0.6212 0.3938 0.3928; 0.6343 0.3988 0.1375; 0.6753 0.1395 0.8441; 0.5823 0.1583 0.5830; 0.6851 0.1580 0.3439; 0.5759 0.1468 0.0986; 0.3696 0.8489 0.8750; 0.3888 0.8551 0.6255; 0.3672 0.8569 0.3747; 0.4069 0.8649 0.1249; 0.4254 0.5875 0.8244; 0.3195 0.5936 0.5753; 0.4327 0.5908 0.3227; 0.3147 0.5896 0.0796; 0.3388 0.3585 0.8754; 0.3941 0.3590 0.6253; 0.3677 0.3599 0.3777; 0.3844 0.3488 0.1287; 0.4290 0.0895 0.8299; 0.3283 0.0935 0.5813; 0.4317 0.0980 0.3346; 0.3200 0.0877 0.0688; 0.1229 0.8847 0.8754; 0.1375 0.8918 0.6238; 0.1139 0.8919 0.3738; 0.1658 0.8642 0.1400; 0.1683 0.6406 0.8322; 0.0729 0.6562 0.5818; 0.1782 0.6527 0.3272; 0.0651 0.6512 0.0700; 0.0837 0.3691 0.8726; 0.1403 0.3812 0.6232; 0.1162 0.3923 0.3755; 0.1341 0.3831 0.1224; 0.1776 0.1498 0.8175; 0.0782 0.1505 0.5666; 0.1834 0.1582 0.3202; 0.0634 0.1347 0.0818"}}, "notes_on_the_results": {"doubts": ["In r²SCAN the polar cell lies 25% of the way from the pure phase to the tetragonal phase, so its piezoelectric constants can be far from an undistorted one's.", "The methods disagree widely on the tetragonal phase's mean static permittivity: from 34.7 to 62.6.", "In every method the monoclinic cell lies 33 to 37% of the way from the pure phase to the tetragonal phase, so its permittivity can be far from an undistorted one's."]}, "run_times": ["one phase's search with PET-MAD, and its r²SCAN+rVV10 relaxations in our DFT code, 6 runs (96 atoms): 314 to 563 s each on 4 vCPUs (AMD EPYC).", "one phase's r²SCAN+rVV10 relaxations in our DFT code as a clamped film, with starts and steps from PET-MAD, 3 runs (96 atoms): 173 to 580 s each on 8 vCPUs (Intel Xeon).", "r²SCAN+rVV10 relaxations and responses to fields and strains, for 3 phases, in our DFT code (96 atoms): 4,547 s on 16 vCPUs (Intel Xeon).", "the phases relaxed again in r²SCAN, in our DFT code, with steps from PET-MAD (96 atoms): 323 s on 8 vCPUs (Intel Xeon).", "r²SCAN relaxations and responses to fields and strains, for 3 phases, in our DFT code (96 atoms): 2,401 s on 16 vCPUs (Intel Xeon).", "the phases relaxed again in PBEsol, in our DFT code, with steps from PET-MAD (96 atoms): 474 s on 8 vCPUs (Intel Xeon).", "PBEsol relaxations and responses to fields and strains, for 3 phases, in our DFT code (96 atoms): 1,665 s on 16 vCPUs (AMD EPYC 9755).", "the phases relaxed again in LDA, in our DFT code, with steps from PET-MAD (96 atoms): 405 s on 8 vCPUs (Intel Xeon).", "LDA relaxations and responses to fields and strains, for 2 phases, in our DFT code (96 atoms): 1,215 s on 16 vCPUs (Intel Xeon).", "HSE06 single points in our DFT code, with a search for lower electronic states (96 atoms): 23 s on one H100."]}